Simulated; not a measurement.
{"formula": "MnFeAl2", "space_group": "Cmmm", "property": "magnetic moments under pressure", "method": {"name": "r²SCAN, from cells of slightly less and more volume with the shape and atoms relaxed, at 0 K", "program": "dft", "known_error": "In our tests of r²SCAN on three strongly magnetic metals, the net moment's fall with pressure was within 12% of the measured one in two of them, but three times too small in YFe₂, and in 29 crystals whose d ln m/d ln V was 1 or more, another meta-GGA found no magnetic order in half, and typically differed by a factor of two in the rest."}, "notes": ["The remaining notes are on the crystal's structure and ground state.", "r²SCAN puts the magnetic metals Cr, Fe and Co too low in energy beside many of their compounds, so one that has been made can seem unstable, most of all where that element is among its competing phases.", "r²SCAN can give a metal moments that are too large, or that the real one lacks, and can choose the wrong order."], "values": {"log_moment_slope_with_log_volume": 0.92, "hydrostatic_bulk_modulus_GPa": 119}, "structure": {"cell": {"a": 5.383, "b": 7.343, "c": 2.707}, "sites": [["Mn", "2a", 0, 0, 0], ["Fe", "2b", 0.5, 0, 0], ["Al", "4f", 0.25, 0.25, 0.5]], "relaxed_in": "r²SCAN", "starting_structure": "a calculated one from the Alexandria database"}, "ground_state": {"method": "r²SCAN", "program": "dft", "energy_above_hull_meV_per_atom": 4, "magnetic_order": "antiferromagnetic"}, "notes_on_the_results": {"notes": ["With 2% less and more volume (steps of 0.02 in ln V), and the shape and atoms relaxed, in the same magnetic order, the pressure changes by +2.48 and −2.28 GPa, which is a bulk modulus of 119 GPa. Each 1% of volume changes a by 0.29%, b by 0.40% and c by 0.31%.", "The integral of the spin density's size, which is 1.57 μB per atom, changes by −1.87% when squeezed and by +1.82% when stretched, so d ln m/d ln V is 0.92."]}, "run_times": {"this_property": ["r²SCAN relaxation in a fixed cell, 8 runs (8 atoms, 840 k-points, spin-polarised, 1 step): 9 to 30 s each on 16 vCPUs, summing to 1.9 min."]}}